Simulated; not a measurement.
{"formula": "Rb4Pa3UO12", "space_group": "Im-3m", "property": "magnetic ground state among collinear orders", "method": {"name": "r²SCAN", "program": "dft", "known_error": "On compounds of Ce, Yb and the actinides in our tests, it told rightly whether a magnet has a net moment or is an antiferromagnet in 29 of 41, and gave moments to 30 of 43 that have no magnetic order. Its competing phases and elements may have used any of our builds. Put on one zero, their energies agreed within 0.13 meV per atom in nine of ten, but about one magnetic run in fifty ended in another state."}, "notes": ["The moments are spins alone, and a site's is that within a sphere whose radius is about 0.4 of its atom's shortest bond.", "The values with spin–orbit coupling rest on a further run, with no atom moved and the spins started along c. All the others leave it out. A small change in an actinide's spin doesn't show that the coupling matters little.", "Few compounds of Pa have been made, so a missing competing phase is likelier than usual.", "A partly filled 5f shell has several states in r²SCAN, and a calculation can end in one that is up to 0.1 eV per atom above the lowest, with another gap and another ranking of the magnetic orders.", "The moments on uranium are the spins alone, without the orbital moment, which opposes the spin and is usually as large or larger. The real moments on uranium, and their order, may be quite different, or they may vanish.", "r²SCAN puts the filled 5f levels of uranium too high and the empty ones too low, so the real gap may be much wider than r²SCAN's, as it was by 1.5 to 2 eV in our tests of three dioxides.", "With spin–orbit coupling a gap in r²SCAN is usually too narrow, so it needn't be nearer the real one than the gap without."], "caution": "Some of these results are doubtful; see the notes after them.", "values": {"magnetic_order": "ferromagnetic", "kind_of_order_is_decided_in_this_method": false, "net_moment_μB_per_formula_unit": 1.0, "magnetisation_T": 0.035, "site_moments_μB": {"U": 0.91}, "with_spin_orbit": {"sizes_of_spin_moments_μB": {"U": 0.85}, "net_spin_moment_μB_per_formula_unit": 0.94}, "without_it_on_the_same_k_points": {"sizes_of_spin_moments_μB": {"U": 0.91}, "net_spin_moment_μB_per_formula_unit": 1.0}, "list_of_orders": [{"order": "spins opposed in half of the U–U pairs at 7.57 Å", "energy_meV_per_magnetic_atom": -0.2}, {"order": "spins opposed in all of the U–U pairs at 7.57 Å", "energy_meV_per_magnetic_atom": -0.1}, {"order": "parallel spins", "energy_meV_per_magnetic_atom": 0}, {"order": "no moments", "energy_meV_per_magnetic_atom": 637}]}, "structure": {"cell": {"a": 8.738}, "sites": [["Rb", "8c", 0.25, 0.25, 0.25], ["Pa", "6b", 0, 0.5, 0.5], ["U", "2a", 0, 0, 0], ["O", "12d", 0.25, 0, 0.5], ["O", "12e", 0.2486, 0, 0]], "relaxed_in": "r²SCAN", "starting_structure": "a calculated one from the Alexandria database"}, "ground_state": {"method": "r²SCAN", "program": "dft", "energy_above_hull_meV_per_atom": 1}, "notes_on_the_results": {"notes": ["By their coarse meshes of k-points, the list's energies can be several meV off.", "The magnetic order is undecided, since the lowest states are too close to rank with confidence. One of them has opposed spins and no net moment, and the values are for another. The spins lie 7.6 Å or more apart and hardly couple, so they would be paramagnetic at all but the lowest temperatures.", "No state is clearly lower than this one, of those found from four collinear starts. The list's distances and energies, per U, are from rougher runs with fewer k-points, on the structure relaxed from parallel spins. With the full k-points, and relaxed only where that promised a gain, the best other state lies 0.2 meV per U lower. That is so slight that parallel spins are shown by convention. In the list, the state at +637 is a metal."]}}